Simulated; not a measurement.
{"formula": "Ag3PtF7", "space_group": "Cm", "property": "effective masses", "method": {"name": "r²SCAN without spin–orbit coupling or phonons, as the bare bands' conductivity masses, averaged over each edge's carriers at 300 K", "program": "The DFT code and BoltzTraP2 26.3.1"}, "notes": ["A carrier's mass is the harmonic mean over directions.", "The distance to the next band is the least at one k-point, among the states within 0.1 eV of the edge.", "Spin–orbit coupling on its heavy atoms can change the masses markedly.", "Values are capped at 50 mₑ. A heavier mass is only rough, and the interpolation's noise can make it far too light.", "Coordinates of k are in the reciprocal axes of the conventional cell.", "The remaining notes are on the crystal's structure and ground state.", "r²SCAN puts Cu's and Ag's filled d levels too high, so such a compound's gap is typically 1 to 2 eV too narrow, and can close."], "caution": "Some of these results are doubtful; see the notes after them.", "structure": {"cell": {"a": 8.013, "b": 7.73, "c": 5.826, "beta": 118.15}, "sites": [["Ag", "2a", 0, 0, 0], ["Ag", "4b", 0.0078, 0.2309, 0.4014], ["Pt", "2a", 0.5022, 0, 0.9139], ["F", "2a", -0.0004, 0, 0.6179], ["F", "2a", 0.3703, 0, 0.1242], ["F", "2a", 0.6438, 0, 0.7187], ["F", "4b", 0.1605, 0.3144, 0.1427], ["F", "4b", 0.347, 0.1829, 0.6854]], "relaxed_in": "r²SCAN", "starting_structure": "a calculated one from the Alexandria database"}, "values": {"electron_mass_mₑ": 0.65, "electron_masses_by_direction_mₑ": {"at 6° from the normal to the bc plane": 0.62, "along b": 0.66, "at 6° from c": 0.67}, "electron_density_of_states_mass_mₑ": 0.64, "effective_density_of_conduction_states_at_300_K_per_cm3": 1.3e+19, "conduction_bottom_at": "Γ", "distance_to_the_next_conduction_band_eV": 0.5, "hole_mass_mₑ": 8.2, "hole_masses_by_direction_mₑ": {"along c": 3.0, "normal to the bc plane": 40, "along b": "over 50"}, "hole_density_of_states_mass_mₑ": 17, "effective_density_of_valence_states_at_300_K_per_cm3": 1.7e+21, "valence_top_at": "near k = (0.4, 0.17, −0.48)", "distance_to_the_next_valence_band_eV": 0.05}, "ground_state": {"method": "r²SCAN", "program": "dft", "energy_above_hull_meV_per_atom": 22, "magnetic_order": "none"}, "notes_on_the_results": {"notes": ["Holes, whose edge lies at a point near k = (0.4, 0.17, −0.48): 3.02 mₑ along c, 39.7 normal to the bc plane and 110 along b, with a harmonic mean of 8.22. Their density-of-states mass, with all bands and valleys, is 16.6 mₑ. At the edge's own wavevector, the next band lies 0.17 eV lower. Among the states within 0.1 eV of the edge, that vertical distance falls to about 0.05 eV.", "The gap of these bands, 1.48 eV, is well under HSE06's with spin–orbit coupling, 2.73, so their edges may be other states than the real ones, or have other shapes.", "The remaining notes are on the crystal's structure and ground state.", "The crystal's relaxation moved far from the starting structure."], "on_the_method": {"known_error": "We have no test on bands as narrow as its holes', whose masses depend strongly on the functional, and whose real carriers often hop as small polarons."}}, "run_times": {"this_property": ["r²SCAN single point with band energies, 2 runs (11 atoms, 60 k-points): 11 s (bands at 1 k-point) and 21 s (bands at 97 k-points) on 4 vCPUs (AMD EPYC).", "r²SCAN single point with band energies, 4 runs (11 atoms, 60 k-points): from 11 s (bands at 148 k-points) to 21 s (bands at 320 k-points) on 16 vCPUs (AMD EPYC), summing to 62 s.", "BoltzTraP2, band interpolation and Boltzmann transport (11 atoms, 4 bands, 502 irreducible k-points): 8 s on 4 vCPUs (AMD EPYC).", "Together these used 19 vCPU-minutes."]}}